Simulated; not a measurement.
{"material": "amorphous Nd₀.₇Al₀.₃O₁.₅ on GaN", "family": "amorphous insulators on GaN and silicon carbide", "design": {"channel": "GaN", "host": "Nd", "guest": "Al", "share": 0.3, "nitrogen": 0}, "what": "band alignment of amorphous Nd₀.₇Al₀.₃O₁.₅ on GaN(0001)", "method": "The line-up is the mean of 10 stacks in r²SCAN, and the insulator's edges are the median of 6 vibrating cells in dielectric-dependent PBE0. All were quenched with the learned potential PET-MAD. The channel's edges are HSE06's, with spin–orbit coupling. The code is our DFT code, but for the channel's lattice and spin–orbit shift and the permittivity, which are VASP's. The interfaces are abrupt, with no interlayer. A stack has a gap if r²SCAN gives it over 0.3 eV at its one k-point. The others are averaged in, and the barriers are unsound if they are the majority. The optical permittivity is from r²SCAN in VASP.", "check_against_measurements": {"summary": "Barriers for holes were compared with 18 photoemission values from three groups, mostly of simple oxides on GaN. A change of insulator within one group's values was 0.63 eV off, against 1.03 eV for predicting no change, but among the metal oxides alone it was hardly better than predicting no change. Barriers for electrons failed the same check (1.6 eV off, no better than no change), and oxynitrides, the interface's own dipole and the other properties are unchecked.", "properties": {"barrier for holes": {"bar": "missed, with an error in a change of 0.63 eV, where 0.5 was allowed and predicting no change gives 1.03", "least_change_taken_as_resolved": "0.65 eV"}}, "failed": {"barrier for electrons": "an error in a change of 1.63 eV, against a bar of 0.50 and 1.60 for predicting no change"}}, "known_limit": "Against 12 measured cases on GaN and SiC, ten of this method's conduction edges were within about 0.8 eV, as often high as low. MgO's was about 3 eV too low, and that of an oxide of Al and Ti 1.5 eV too high. So a change in the barrier for electrons between insulators was no better than predicting none. Where our DFT code holds a lanthanide's 4f shell in the core, it uses pslibrary's PAW files with an added f projector. That projector was set by agreement with VASP, so a repeat in VASP isn't wholly independent.", "caveats": ["The learned potential treated Nd as La. DFT has Nd with its 4f shell in the core, so the edges leave out any 4f levels.", "By our own rule, a cell is partly crystallised if its cations' strongest Bragg peak is over half a perfect crystal's. Glassy ones have 0.15 to 0.4 of it, and some lie between.", "The hybrid's gaps of these glasses can miss those of real films by about 2 eV either way. Silica's is 9.9 eV against a measured 8.9 (Afanas'ev and Stesmans, 2000), and MgO's barriers on GaN are 2.3 eV for holes and 0.1 for electrons, against a measured 1.2 and 2.8 (Supardan and colleagues, 2019)."], "percent_of_stacks_with_a_gap": 100.0, "channel_gap_ev": 3.154, "values": {"electron_barrier_ev": 1.661, "hole_barrier_ev": 0.905, "insulator_gap_ev": 5.72, "density_g_cm3": 5.798, "optical_permittivity": 3.732}, "standard_errors_of_sampling": {"electron_barrier_ev": 0.153, "hole_barrier_ev": 0.116, "insulator_gap_ev": 0.13, "density_g_cm3": 0.065, "optical_permittivity": 0.033}, "partly_crystallised_but_counted_with_the_rest": {"stacks": "0 of 10", "cells_of_the_glass": "0 of 6"}, "definitions": "The barrier for holes is the channel's valence edge less the insulator's, and that for electrons is the insulator's conduction edge less the channel's. By our own rule, the glass's valence edge passes over one filled level for every 20 anions, which in oxides usually puts it 0.2 to 0.7 eV under the highest, and with nitrogen can put it further. Its conduction edge passes over up to as many empty levels that are spread over fewer than ten atoms.", "run_times": ["r²SCAN and HSE06 on the channel's crystal in our DFT code (4 atoms): 11 s on 16 vCPUs (Intel Xeon).", "melt, quench and vibrations of the glass with PET-MAD, 6 runs (100 atoms): 1,075 to 3,062 s each on 4 vCPUs (AMD EPYC, Intel Xeon).", "r²SCAN relaxation of the glass in our DFT code, 6 runs (100 atoms): 158 to 390 s each on 16 vCPUs (AMD EPYC, Intel Xeon).", "levels of the glass in our DFT code, once with HSE06 and twice with dielectric-dependent PBE0, 6 runs (100 atoms): 225 to 413 s each on 16 vCPUs (AMD EPYC, Intel Xeon).", "melt and quench of the insulator on the channel with PET-MAD, 10 runs (277 atoms): 815 to 1,832 s each on 16 vCPUs (AMD EPYC, Intel Xeon).", "r²SCAN relaxation of the stack in our DFT code, 10 runs (367 atoms): 494 to 1,113 s each on 16 vCPUs (Intel Xeon)."]}